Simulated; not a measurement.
{"formula": "Cr2As", "space_group": "P4/nmm", "property": "plasma frequency and Fermi velocity", "method": {"name": "r²SCAN", "program": "The DFT code and BoltzTraP2 26.3.1", "known_error": "In our tests on 28 metals, its plasma frequencies missed the measured ones by 13% in the median and were mostly too high, most of all in the magnets Fe and FeSn, at 1.7 and 2.6 times the measured."}, "notes": ["BoltzTraP2 interpolated the bands from 364 irreducible k-points. The sums over the Fermi surface are at 300 K, without spin–orbit coupling, averaged over magnetic domains. The plasma frequency is Drude's, unscreened. All electrons are taken to have one mean free path λ, which isn't calculated. Correlations that make electrons heavier are left out.", "These are the figures of the magnetic order that is given, and can change much with that order.", "The remaining notes are on the crystal's structure and ground state.", "r²SCAN puts the magnetic metals Cr, Fe and Co too low in energy beside many of their compounds, so one that has been made can seem unstable, most of all where that element is among its competing phases.", "A non-collinear magnetic order, of which none was calculated, may be lower.", "r²SCAN can give a metal moments that are too large, or that the real one lacks, and can choose the wrong order.", "r²SCAN's large moments on Cr made several metals' volumes over 5% too large in our tests."], "caution": "The crystal's structure or ground state is in some doubt; see the notes after the results.", "values": {"plasma_frequency_eV": 2.93, "rms_fermi_velocity_1e5_m_per_s": 3.23, "resistivity_times_mean_free_path_1e-16_ohm_m2": 19.2, "lowest_plasma_frequency_eV": 2.76, "highest_plasma_frequency_eV": 3.01, "resistivity_times_mean_free_path_along_best_axis_1e-16_ohm_m2": 18.9, "resistivity_times_mean_free_path_along_worst_axis_1e-16_ohm_m2": 19.9}, "structure": {"origin_choice": 2, "cell": {"a": 3.795, "c": 6.491}, "sites": [["Cr", "2a", 0.75, 0.25, 0], ["Cr", "2c", 0.25, 0.25, 0.3376], ["As", "2c", 0.25, 0.25, 0.7251]], "relaxed_in": "r²SCAN", "starting_structure": "a measured one from the Crystallography Open Database"}, "ground_state": {"method": "r²SCAN", "program": "dft", "energy_above_hull_meV_per_atom": 74, "magnetic_order": "antiferromagnetic"}, "notes_on_the_results": {"notes": ["The plasma frequency is 3.01 eV in the ab plane and 2.76 along c, with a root mean square of 2.93.", "The resistivity times λ is 18.9 × 10⁻¹⁶ Ω m² in the ab plane and 19.9 along c, with a harmonic mean of 19.2.", "The remaining notes are on the crystal's structure and ground state.", "Its volume ends 14% larger than in the measured structure from which it began, which is beyond the usual error.", "In its magnetic order, a distortion strains the crystal by up to 1.8% and shifts atoms by up to 0.03 Å, which is averaged out in the structure that is given."]}, "run_times": {"this_property": ["r²SCAN single point with band energies, 3 runs (6 atoms, 972 k-points, spin-polarised): from 19 s (bands at 150 k-points) to 28 s (bands at 320 k-points) on 16 vCPUs (AMD EPYC), summing to 71 s.", "BoltzTraP2, band interpolation and Boltzmann transport, 2 runs (6 atoms, 8 bands): 4 s (150 irreducible k-points) and 5 s (364 irreducible k-points) on 4 vCPUs (Intel Xeon).", "Together these used 20 vCPU-minutes."]}}